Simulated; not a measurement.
{"formula": "Ag4AuTe5", "space_group": "I4/m", "property": "Bader charges", "method": {"name": "r²SCAN+rVV10, with Bader's analysis of the density", "program": "our DFT code", "known_error": "In our tests on over 100 crystals, our DFT code's and VASP's mean charges of an element differed by 0.01 e in the median, and by about 0.3 e at most, in perchlorates, where our DFT code's match a calculation with all the electrons."}, "notes": ["Sites are numbered by element in the order of the structure's list, and are given only where an element's atoms differ by 0.05 e or more.", "A Bader charge is not an oxidation state: in a salt it's usually smaller, and in an alloy it also counts how the atoms share the space.", "Our own script averages the atoms' charges, and gives any maximum of the density on a bond between two like atoms of a non-metal or metalloid to those atoms.", "Electrons between the atoms, as in an electride, count as an atom's unless the density has a maximum there.", "The values leave out spin–orbit coupling."], "structure": {"cell": {"a": 9.161, "c": 5.782}, "sites": [["Ag", "8h", 0.2026, 0.3998, 0], ["Au", "2a", 0, 0, 0], ["Te", "2b", 0, 0, 0.5], ["Te", "8h", 0.0889, 0.7081, 0]], "relaxed_in": "r²SCAN+rVV10", "starting_structure": "a calculated one from the Alexandria database"}, "values": {"mean_charges_e": {"Ag": 0.18, "Au": -0.21, "Te": -0.1}, "charges_of_unlike_sites_e": {"Te1": -0.05, "Te2": -0.12}, "mean_basin_volumes_Å3": {"Ag": 19.5, "Au": 21.7, "Te": 28.6}}, "ground_state": {"method": "r²SCAN+rVV10", "program": "our DFT code", "energy_above_hull_meV_per_atom": 48, "magnetic_order": "none"}, "run_times": {"this_property": ["Our DFT code, r²SCAN+rVV10 single point with Bader charges (10 atoms, 360 k-points): 11 s on 16 vCPUs (AMD EPYC)."]}}